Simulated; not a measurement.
{"property": "cleavage", "host": "WSi2", "host_structure": "C11b", "plane": "(1 1 2)", "series": ["The cleavage of C11b WSi2", "The cleavage of C11b crystals on (1 1 2)"], "definition": "The work of separation is the energy to part the crystal at a cut, per unit area, and so is the sum of the two new faces' energies. The rigid one moves the two sides apart with no atom relaxed, and the traction is its slope with the opening. The cut is the one with the lowest relaxed work that was found in the plane's own cell, and the lowest work also counts any wider cell that was searched. Griffith's toughness is the stress intensity at which a sharp mode-I crack on this plane releases the lowest work, by anisotropic elasticity in plane strain. It is given as a range over the directions of the crack's front. It leaves out lattice trapping and plastic flow, so a ductile metal's real toughness is far higher. The z axis is the plane's normal, so a slab's upper face is (1 1 2).", "method": "r²SCAN in VASP 6.6.1 (a patched build), on 24 atoms that are 15.7 Å thick, in a cell of 4.51 × 4.54 Å, with about 12.5 Å of vacuum once they're apart. The learned potential PET-MAD ranked 4 cuts of the plane's own cell, and searched the lowest for other forms, in 126 relaxations from shakes and bursts of heat. It searched 3 doubled cells likewise, for reconstructions and stepped cuts, in 922 more. r²SCAN then relaxed the starts that are listed, and every value and structure here is DFT's. No atom was added or removed, and a reconstruction of a longer period would be missed. Proposed forms in which a layer peels off were left out, since in a metastable crystal they begin another phase. So were clean faces on which the search's heat or hard shakes had put an atom on another element's site, or sunk one metal below another, which takes diffusion. The slab's middle, with 6 of its atoms, was held as in the crystal. The rest was relaxed on 48 k-points, and the energy is on 108 k-points, with Methfessel–Paxton smearing of 0.2 eV and, where its faces differ, a dipole correction. A relaxation had that only if the slab has a gap and its two vacuum levels differ by over 1 eV. The closed cell has the same points in the plane, and its cut was opened by lengthening its third vector, with fewer points along that as it opens, which can move the curve's tail by up to 3% of the work. All values are from plane waves to 600 eV and the PAW datasets W_sv_GW and Si. Stresses were corrected for the basis's Pulay stress. Moments, parallel on each face, were tried on any d elements among the atoms that lose bonds. A magnetic state is given if it's over 4 meV lower, so where moments are just setting in, a traction can be too high by a few per cent of the peak. PBEsol, RPBE and r²SCAN+rVV10 repeated the key energies, and the traction at r²SCAN's peak, as single points on its structures, strained to their own lattices, but for r²SCAN+rVV10, which is on r²SCAN's. The other functionals had the starting moments of r²SCAN's magnetic states, and tried no others. Bader's charges are from critic2. Neighbours are listed out to 3.14 Å, or to 1.22 times the nearest one's distance if that is more, and gaps are those on the k-mesh. There is no spin–orbit coupling, zero-point motion or temperature.", "known_errors": "The main method missed its check against published measurements, most of them taken from abstracts or at second hand: Griffith's toughness was off by 64% (1.3 MPa√m) at the median of 12 measured planes of metallic crystals, and too low in 9, as plastic flow adds to the real one, and the order was right in 60% of the pairs whose measurements differ by over 30%. The plane of lowest toughness was one that is seen to cleave most readily in 36 of 47 crystals. In a sample of planes, a finer k-mesh or a thicker slab moved the work by under 1%, but by 3% where a face reconstructs deeply. Single points in a second code, our DFT code, on the same structures gave most works within 2%, and all within about 4%. With dispersion a slab still attracts its images: twice the vacuum raised such functionals' works by up to 0.013 J/m², which is 3% of a layered crystal's. A harder search of the wider cells was then added wherever a wider form competes, except in metallic elements, but such a plane may have a still lower one. The traction is that of the cut of the lowest rigid work, and on the learned potential another cut's peak is over 10% lower in 4% of planes.", "rigid_work_of_separation_J_per_m2": {"r2SCAN": 5.93, "PBEsol": 6.24, "RPBE": 5.18, "r2SCAN+rVV10": 6.53}, "relaxed_work_of_separation_J_per_m2": {"r2SCAN": 5.11, "PBEsol": 5.53, "RPBE": 4.44, "r2SCAN+rVV10": 5.71}, "agreement_on_the_lowest_work": "The methods span 1.27 J/m², or 24% of their mean size.", "peak_traction_GPa": {"r2SCAN": 45.6, "PBEsol": 46.3, "RPBE": 41.3, "r2SCAN+rVV10": 46.8}, "agreement_on_the_traction": "The methods span 5.5 GPa, or 12% of their mean size.", "opening_at_the_peak_r2SCAN_ang": 0.67, "Griffith_toughness_r2SCAN_MPa_sqrt_m": [1.57, 1.62], "stiffness_along_the_normal_r2SCAN_GPa": 524, "cut": {"bonds_broken_in_the_cell": "6 W–Si of 2.61 Å, 4 Si–Si of 2.63 Å", "outermost_atoms": "1 Si on both faces", "gap_between_its_atomic_planes_ang": 0.67, "bonds_broken_per_nm2": 48.8, "rigid_work_per_broken_bond_r2SCAN_eV": 0.76}, "perfect_crystal_r2SCAN": {"space_group": "I4/mmm (139)", "conventional_cell_to_which_the_indices_refer": {"a_ang": 3.211, "c_ang": 7.8}, "atoms": [{"element": "Si", "neighbours_ang": "1 Si at 2.576, 5 W at 2.611, 4 Si at 2.628", "bader_charge_e": -0.04}, {"element": "W", "neighbours_ang": "10 Si at 2.611", "bader_charge_e": 0.08}]}, "rigid_opening_r2SCAN": {"columns": ["opening_ang", "energy_J_per_m2", "traction_GPa"], "rows": ["0 | 0.0 | 0.0", "0.15 | 0.181 | 22.3", "0.3 | 0.624 | 35.5", "0.45 | 1.216 | 42.6", "0.6 | 1.879 | 45.4", "0.67 | 2.197 | 45.6", "0.8 | 2.784 | 44.5", "1.05 | 3.815 | 36.4", "1.4 | 4.798 | 20.4", "1.9 | 5.437 | 7.16", "2.6 | 5.728 | 2.35", "3.6 | 5.865 | 0.76", "apart | 5.928 | –"]}, "starts_on_the_coarser_mesh_r2SCAN": [{"start": "the rigid cut", "work_J_per_m2": 5.11, "ended": "as the one given"}, {"start": "the rigid cut", "cut": {"bonds_broken_in_the_cell": "1 Si–Si of 2.58 Å, 7 W–Si of 2.61 Å, 2 Si–Si of 2.63 Å", "outermost_atoms": "1 Si on the upper face and 1 W on the lower", "gap_between_its_atomic_planes_ang": 0.65}, "work_J_per_m2": 5.71}, {"start": "a shake of the best", "work_J_per_m2": 5.11}], "relaxed_slab_r2SCAN": {"work_function_eV": 4.77, "outermost_atoms_of_either_face": [{"element": "Si", "depth_ang": 0.0, "moved_outwards_ang": 0.12, "moved_sideways_ang": 0.42, "neighbours_ang": "1 Si at 2.332, 2 W at 2.504, 1 W at 2.795, 1 Si at 3.095", "bader_charge_e": -0.15}, {"element": "W", "depth_ang": 0.87, "moved_outwards_ang": -0.1, "moved_sideways_ang": 0.09, "neighbours_ang": "1 Si at 2.472, 3 Si at 2.507, 1 Si at 2.555, 2 Si at 2.639, 2 W at 3.139", "bader_charge_e": 0.2}, {"element": "Si", "depth_ang": 1.49, "moved_outwards_ang": -0.07, "moved_sideways_ang": 0.01, "neighbours_ang": "1 Si at 2.332, 1 Si at 2.550, 2 Si at 2.573, 1 W at 2.580, 1 W at 2.597, 2 W at 2.639, 1 Si at 3.095", "bader_charge_e": -0.25}, {"element": "Si", "depth_ang": 1.98, "moved_outwards_ang": 0.11, "moved_sideways_ang": 0.04, "neighbours_ang": "1 W at 2.472, 1 W at 2.555, 2 Si at 2.573, 2 Si at 2.658, 2 W at 2.657, 1 W at 2.724", "bader_charge_e": 0.06}], "structure": {"cell_ang": [[4.513, 0.0, 0.0], [0.0, 4.54, 0.0], [0.0, 0.0, 27.5]], "atoms_ang": ["Si 2.680 0.000 6.125", "W -1.232 2.270 6.995", "Si 4.477 0.000 7.611", "Si 1.071 2.270 8.102", "W -2.302 4.540 8.881", "Si 3.325 2.270 9.506", "Si -0.049 4.540 10.162", "W -3.434 6.811 10.826", "Si 2.198 4.540 11.466", "Si -1.169 6.811 12.136", "W -4.568 9.081 12.784", "Si 1.057 6.811 13.432", "Si -2.311 9.081 14.098", "W -5.710 11.351 14.746", "Si -0.085 9.081 15.394", "Si -3.452 11.351 16.064", "W -6.845 13.621 16.704", "Si -1.205 11.351 17.369", "Si -4.578 13.621 18.024", "W -7.977 15.892 18.650", "Si -2.324 13.621 19.429", "Si -5.730 15.892 19.919", "W -9.047 18.162 20.535", "Si -3.933 15.892 21.405"]}}, "run_times": ["r²SCAN relaxation of the crystal, in VASP (3 atoms): 480 s on 16 vCPUs (AMD EPYC).", "a search of cuts and their faces on the learned potential PET-MAD (24 atoms): 333 s on 16 vCPUs (AMD EPYC).", "r²SCAN relaxation of a slab, in VASP, 2 runs (24 atoms): 1,258 to 1,299 s each on 32 vCPUs (AMD EPYC).", "r²SCAN trial of moments, in VASP (24 atoms): 823 s on 32 vCPUs (Intel Xeon).", "r²SCAN relaxation of a slab, from a shake, in VASP (24 atoms): 1,107 s on 32 vCPUs (AMD EPYC).", "r²SCAN single point of a slab, in VASP, 4 runs (24 atoms): 257 to 1,105 s each on 32 vCPUs (AMD EPYC).", "r²SCAN single point of the closed cell, in VASP (24 atoms): 534 s on 32 vCPUs (AMD EPYC).", "r²SCAN single point of a partly opened cut, in VASP, 11 runs (24 atoms): 364 to 891 s each on 32 vCPUs (AMD EPYC, Intel Xeon).", "PBEsol relaxation of the crystal, in VASP (3 atoms): 55 s on 16 vCPUs (AMD EPYC).", "PBEsol single point of the closed cell, in VASP (24 atoms): 301 s on 32 vCPUs (AMD EPYC).", "PBEsol single point of a slab, in VASP, 2 runs (24 atoms): 183 to 196 s each on 32 vCPUs (AMD EPYC, Intel Xeon).", "PBEsol single point of a partly opened cut, in VASP (24 atoms): 275 s on 32 vCPUs (AMD EPYC).", "RPBE relaxation of the crystal, in VASP (3 atoms): 82 s on 16 vCPUs (AMD EPYC).", "RPBE single point of the closed cell, in VASP (24 atoms): 228 s on 32 vCPUs (AMD EPYC).", "RPBE single point of a slab, in VASP, 2 runs (24 atoms): 209 to 306 s each on 32 vCPUs (AMD EPYC, Intel Xeon).", "RPBE single point of a partly opened cut, in VASP (24 atoms): 253 s on 32 vCPUs (AMD EPYC).", "r²SCAN+rVV10 single point of the closed cell, in VASP (24 atoms): 428 s on 32 vCPUs (AMD EPYC).", "r²SCAN+rVV10 single point of a slab, in VASP, 2 runs (24 atoms): 504 to 524 s each on 32 vCPUs (AMD EPYC, Intel Xeon).", "r²SCAN+rVV10 single point of a partly opened cut, in VASP (24 atoms): 555 s on 32 vCPUs (AMD EPYC).", "a search of faces in a wider cell on the learned potential PET-MAD, 6 runs (48 atoms): 506 to 1,149 s each on 16 vCPUs (AMD EPYC).", "r²SCAN phonons and stiffness of the unstrained crystal, in VASP (24 atoms): 1,461 s on 32 vCPUs (AMD EPYC)."]}